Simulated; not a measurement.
{"formula": "Sc2ZrPdO", "space_group": "P4/mmm", "property": "orbital make-up of the electronic states", "method": {"name": "r²SCAN, with Löwdin's projections of the states", "program": "our DFT code", "known_error": "In our tests on 61 crystals, our DFT code and VASP agreed within 0.05 eV on a centre and 1 point on a share nine times in ten, but another choice of orbitals often changes a share by 10 to 60% of itself, and typically moves a centre by 0.1 eV, or by 0.3 for an early metal's d and 0.7 for a metal's p."}, "notes": ["Our DFT code projects the states on free atoms' orbitals, made orthogonal by Löwdin's method, and our own script averages over energy, so counts and shares are approximate.", "A shell's centre is the mean energy of the middle 80% of its filled states, over all its element's atoms, and its marks are the means around their 10% and 90% points. Its count includes its share of the bonds, so a formally empty shell has one too.", "What a shell has below the lowest energy that is counted, as in the 2s bands of N, O and F, is left out, so its count can be short.", "Energies are from the Fermi level, and states are counted down to −12 eV. A shell may have gaps between its marks, so its centre is a mean and needn't be a level. Weight in a distant band can pull a mark far out, and the centre too.", "Densities of states are of both spins, and are converged to about 5%, except beside narrow peaks and in dips. Those at the Fermi level are averaged over about 0.1 eV, so beside a steep edge they take in its tail.", "The rest of the states lies in shells that aren't named, such as most elements' outer s, or in no orbital, as between the atoms. Most metals' empty p shells aren't projected on, so their neighbours' counts and shares take in part of that weight.", "The d shell of Sc is wide enough to take in part of the neighbours' states, so its weight in the filled states and at the Fermi level can be too high."], "values": {"filled_shells": {"Sc 3d": {"electrons_per_atom": 1.8, "centre_eV": -1.83, "lower_mark_eV": -6.5, "upper_mark_eV": -0.2}, "Zr 4d": {"electrons_per_atom": 3.0, "centre_eV": -1.8, "lower_mark_eV": -6.1, "upper_mark_eV": -0.2}, "Pd 4d": {"electrons_per_atom": 9.2, "centre_eV": -3.14, "lower_mark_eV": -3.5, "upper_mark_eV": -2.3}, "O 2p": {"electrons_per_atom": 4.9, "centre_eV": -7.26, "lower_mark_eV": -8.1, "upper_mark_eV": -6.4}}, "states_at_the_fermi_level_per_eV_per_atom": 0.85, "mean_states_per_eV_per_atom_in_ranges_from_the_fermi_level": {"−1.5 to 0 eV": 0.71, "−0.3 to 0 eV": 0.89, "0 to 0.3 eV": 0.58, "0 to 1.5 eV": 0.78}, "shares_at_the_fermi_level_percent": {"Sc 3d": 51, "Zr 4d": 25, "Pd 4d": 8, "the rest": 16}, "states_at_the_fermi_level_per_eV_per_atom_of_its_element": {"Sc 3d": 1.07, "Zr 4d": 1.05, "Pd 4d": 0.35, "O 2p": 0.019}}, "structure": {"cell": {"a": 4.311, "c": 4.446}, "sites": [["Sc", "2e", 0, 0.5, 0.5], ["Zr", "1a", 0, 0, 0], ["Pd", "1c", 0.5, 0.5, 0], ["O", "1b", 0, 0, 0.5]], "relaxed_in": "r²SCAN", "starting_structure": "a calculated one from the Alexandria database"}, "ground_state": {"method": "r²SCAN", "program": "our DFT code", "energy_above_hull_meV_per_atom": 126, "magnetic_order": "none"}, "notes_on_the_results": {"notes": ["Within 1.5 eV of the Fermi level the density of states, per eV and atom and averaged over about 0.1 eV, is highest (1.20) at +1.05 eV. Within 1.5 eV of the Fermi level it is lowest (0.36) at +0.40 eV."]}, "run_times": {"this_property": ["Our DFT code, r²SCAN single point with density of states (5 atoms, 8×8×8 k-mesh, 15×15×15 k-mesh for the density of states): 25 s on 4 vCPUs (AMD EPYC)."]}}